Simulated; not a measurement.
{"formula": "MgAl2O4", "space_group": "Fd-3m", "property": "a dopant's or impurity's charge states, levels and formation energy", "of": {"defect": "Si on Al's site"}, "series": ["Guests on Al's site in MgAl2O4 (Fd-3m)", "Si on Al's site in different crystals"], "results": {"r²SCAN": {"method": {"name": "r²SCAN supercell at one k-point, searched from several starting structures in PBEsol, corrected for its size, and set against HSE06's band edges, with the energies of the states that are stable or nearly so from a larger supercell of 182 atoms", "program": "VASP 6.6.1 for the supercells and the alignment of the band edges, and our DFT code for the host's permittivities, gap in HSE06 and competing phases, with our own scripts for the search, the relaxations and the size correction", "known_error": "As it's run here, 16 levels of single donors were 0.12 eV from measured ones on average, or 39% of their mean depth. It gave no value for 4 more, which may be the harder ones. The tests of the method as it's run here weren't blind: the calculation, and our rules for which values count, were refined after results on those cases had been seen, though nothing was fitted to them. With earlier builds and no larger supercell, a blind test missed our pass mark on 20 donors, whose depths were 0.15 eV from measured ones on average (75% of the mean depth). Formation energies were checked only for 8 interstitial 3d metals in Si, and were 0.43 eV (16%) from measured ones on average, and mostly too low.", "formation_energies": "They are VASP's, all lowered by 0.11 eV, which is our DFT code's difference from it on single points at a charge of +1, each with its own elements. That is because VASP's PAW files here are lighter."}, "values": {"host_band_gap_in_HSE06_eV": 7.18, "stable_charges": [1, 0], "further_charges_may_be_stable": true, "transition_levels": [{"charges": "+1/0", "above_valence_band_eV": null, "below_conduction_band_eV": null}], "formation_energy_with_fermi_level_at_valence_band_top_eV": {"+1": -3.77, "0": null, "-1": 10.2}, "formation_energy_with_fermi_level_in_mid_gap_eV": -0.18, "growth_for_these_energies": {"favours_the_defect": "most", "chemical_potentials_from_elements_at_0_K_eV": {"Si": 0.0, "Al": -1.44}, "in_equilibrium_with": ["elemental Si", "solid MgSiO₃ from the Materials Project", "solid Al₂SiO₅ from the Materials Project"]}, "unpaired_electrons": {"+1": 0, "0": 1}}, "bader_charges": {"method": "Bader's partition of r²SCAN's density in our DFT code, on VASP's structures and spins, in units of e. They are usually much smaller than formal charges.", "by_the_cell's_charge": {"+1": {"guest": 3.32, "atom_that_it_replaces": 2.59, "nearest_neighbours": [{"element": "O", "count": 6, "mean_charge": -1.72, "in_the_perfect_crystal": -1.73}]}}}, "second_code": {"method": "Our DFT code repeated the stable states in r²SCAN as single points on VASP's structures and spins, with its own PAW files and its own energies of the elements. It then searched each for a lower electronic state, with the spin free and the atoms held. The structures, the band edges, any change in a larger supercell and any hydrogen-like estimate are taken from the first calculation, so those aren't checked. For a localised carrier only the closed shell at its structure was repeated, since its energy is taken from that.", "formation_energy_from_the_elements_in_mid_gap": {"VASP_eV": 1.37, "dft_eV": 1.26, "difference_as_percent": -7.9}, "search_by_charge": {"+1": "It found no state more than 0.05 eV lower."}}}, "HSE06": {"method": {"name": "HSE06 supercell at one k-point, with the atoms relaxed from where r²SCAN left them after a search in PBEsol, and corrected for its size, with r²SCAN's changes of energy in a larger supercell of 182 atoms", "program": "Our DFT code, after the semilocal runs in VASP 6.6.1, with our own scripts for the search, the relaxations and the size correction", "known_error": "As it's run here, 19 levels of single donors were 0.10 eV from measured ones on average, or 32% of their mean depth. It gave no value for 1 more, which may be the harder ones. The tests of the method as it's run here weren't blind: the calculation, and our rules for which values count, were refined after results on those cases had been seen, though nothing was fitted to them. With an earlier build of VASP, no larger supercell and the atoms held, a blind test missed our pass mark on 20 donors, whose depths were 0.13 eV from measured ones on average (59% of the mean depth)."}, "values": {"host_band_gap_eV": 7.18, "stable_charges": null, "transition_levels": [{"charges": "+1/-1", "above_valence_band_eV": null, "below_conduction_band_eV": null}]}}, "DD-RSH-CAM": {"method": {"name": "DD-RSH-CAM supercell at one k-point, with the atoms relaxed from where r²SCAN left them after a search in PBEsol, and corrected for its size, with r²SCAN's changes of energy in a larger supercell of 182 atoms", "program": "Our DFT code, after the semilocal runs in VASP 6.6.1, with our own scripts for the search, the relaxations and the size correction", "known_error": "As it's run here, 20 levels of single donors were 0.15 eV from measured ones on average, or 50% of their mean depth, and mostly too deep. The tests of the method as it's run here weren't blind: the calculation, and our rules for which values count, were refined after results on those cases had been seen, though nothing was fitted to them. With an earlier build of VASP, no larger supercell and the atoms held, a blind test missed our pass mark on 17 donors, whose depths were 0.19 eV from measured ones on average (79% of the mean depth)."}, "values": {"host_band_gap_eV": 9.23, "stable_charges": [1, -1], "further_charges_may_be_stable": true, "transition_levels": [{"charges": "+1/-1", "above_valence_band_eV": 8.4, "below_conduction_band_eV": 0.83}]}}}, "agreement": "The functionals r²SCAN and DD-RSH-CAM agree that this defect can turn positive (a donor level), but not on whether it can also turn negative (an acceptor level): in r²SCAN it is stable at a charge of +1 and 0; in DD-RSH-CAM at +1 and −1. A level counts here however deep it is, and needn't dope the crystal. Further charges may be stable in each. The defect has no settled list of charges in HSE06. No level has a value in two of them. Levels that aren't settled in r²SCAN and HSE06 are left out of this comparison, and may differ more. These results aren't independent: the hybrids start from r²SCAN's structures and spins, or from each other's, and try no other charge, and r²SCAN takes HSE06's band edges.", "formation_energy_from_the_elements_in_mid_gap": {"about": "The guest comes from its element at 0 K, and any atom that it replaces returns to its own, so no compound limits their chemical potentials. The Fermi level is in the middle of HSE06's gap, and each method has its own lowest charge there. The elements have r²SCAN's structures and magnetic orders in each method, but for weak moments and moves worth under 0.05 eV, and any change that r²SCAN found in a larger supercell is added in each. Unless it's noted otherwise, the r²SCAN and rev-vdW-DF2 values are VASP's, shifted by our DFT code's difference from it on single points in r²SCAN. The HSE06 value comes from the same code and supercells as its levels, with no dispersion forces. The rev-vdW-DF2 value comes from single points in VASP on r²SCAN's structures and spins, at each charge within 0.5 eV of the lowest in r²SCAN. HSE06's and rev-vdW-DF2's formation energies haven't been checked against measurements.", "r²SCAN": {"program": "VASP, shifted towards our DFT code", "charge": 1, "energy_eV": 1.26}, "HSE06": {"program": "our DFT code", "charge": 1, "energy_eV": 1.16, "by_charge_with_fermi_level_at_valence_band_top_eV": {"+1": -2.43}}, "rev-vdW-DF2": {"program": "VASP, shifted towards our DFT code", "charge": 1, "energy_eV": 1.14}, "agreement": {"on_the_sign": "they agree", "spread_eV": 0.12, "spread_as_percent_of_the_mean_size": 10}}, "explaining_quantities": {"about": "These are for the first supercell, and the charges that came out stable, except those whose energy is only an estimate. Each functional relaxes from the last one's structure, and stops once it's predicted to gain under 8 meV more (16 in r²SCAN, after its first step), so distances may be a few hundredths of an Å off its own minimum, or still the last one's. One k-point can split bonds that should be equal, by as much as 6% for a soft centre in a narrow gap, and so a splitting of that size doesn't show a real distortion. A guest's move off its site may be false too. Orbitals are Kohn–Sham ones at the supercell's one k-point, which misses the band edges, and count from that functional's own valence-band top with no correction for the cell's charge, so they aren't transition levels. The nearest atoms needn't all be bonded.", "host_band_edges_on_r²SCAN's_structure_with_the_mean_potentials_aligned": {"r²SCAN": {"valence_band_top_eV": 0.0, "conduction_band_bottom_eV": 6.2}, "HSE06": {"valence_band_top_eV": -0.86, "conduction_band_bottom_eV": 6.32}}, "host_static_permittivity_in_r²SCAN_principal_values": [8.0, 8.0, 8.0], "r²SCAN": {"moments_and_shares": "within VASP's atomic spheres", "nearest_atoms_of_the_replaced_atom_Å": {"O": [1.92, 1.92, 1.92, 1.92, 1.92, 1.92]}, "by_charge": {"+1": {"no_atom_moved_in_this_functional": true, "nearest_atoms_Å": {"O": [1.82, 1.82, 1.82, 1.82, 1.82, 1.82]}, "guest_off_its_site_Å": 0.0, "largest_move_of_a_host_atom_Å": 0.11, "the_cell's_moment_μB": 0, "highest_filled_orbital": {"eV": -0.05, "percent_on_the_guest": 0}, "lowest_empty_orbital": {"eV": 6.78, "percent_on_the_guest": 3}}, "0": {"is_settled": false, "nearest_atoms_Å": {"O": [1.77, 1.79, 1.86, 2.04, 2.23, 2.3]}, "guest_off_its_site_Å": 0.1, "largest_move_of_a_host_atom_Å": 0.34, "percent_of_the_trapped_carrier_on_the_guest": 42}}}, "HSE06": {"moments_and_shares": "Hirshfeld's and Voronoi's, in our DFT code", "nearest_atoms_of_the_replaced_atom_Å": {"O": [1.92, 1.92, 1.92, 1.92, 1.92, 1.92]}, "by_charge": {"+1": {"is_settled": false, "nearest_atoms_Å": {"O": [1.81, 1.81, 1.81, 1.81, 1.81, 1.81]}, "guest_off_its_site_Å": 0.0, "largest_move_of_a_host_atom_Å": 0.12, "the_cell's_moment_μB": 0, "highest_filled_orbital": {"eV": -0.06, "percent_on_the_guest": 0}, "lowest_empty_orbital": {"eV": 7.8, "percent_on_the_guest": 1}}, "-1": {"is_settled": false, "nearest_atoms_Å": {"O": [1.83, 1.88, 1.9, 2.32, 2.37, 2.61]}, "guest_off_its_site_Å": 0.04, "largest_move_of_a_host_atom_Å": 0.76, "the_cell's_moment_μB": 0, "highest_filled_orbital": {"eV": 4.48, "percent_on_the_guest": 42}, "lowest_empty_orbital": {"eV": 8.08, "percent_on_the_guest": 2}}}}, "DD-RSH-CAM": {"moments_and_shares": "Hirshfeld's and Voronoi's, in our DFT code", "nearest_atoms_of_the_replaced_atom_Å": {"O": [1.91, 1.91, 1.91, 1.91, 1.91, 1.91]}, "by_charge": {"+1": {"nearest_atoms_Å": {"O": [1.8, 1.8, 1.8, 1.8, 1.8, 1.8]}, "guest_off_its_site_Å": 0.0, "largest_move_of_a_host_atom_Å": 0.12, "the_cell's_moment_μB": 0, "highest_filled_orbital": {"eV": -0.06, "percent_on_the_guest": 0}, "lowest_empty_orbital": {"eV": 9.91, "percent_on_the_guest": 1}}, "-1": {"nearest_atoms_Å": {"O": [1.77, 1.81, 1.83, 2.44, 2.48, 2.67]}, "guest_off_its_site_Å": 0.11, "largest_move_of_a_host_atom_Å": 0.79, "the_cell's_moment_μB": 0, "highest_filled_orbital": {"eV": 5.03, "percent_on_the_guest": 46}, "lowest_empty_orbital": {"eV": 10.2, "percent_on_the_guest": 2}}}}}, "structure": {"host": {"relaxed_in": "r²SCAN", "relaxed_by": "our DFT code", "origin_choice": 2, "cell": {"a": 8.085}, "sites": [["Mg", "8a", 0.125, 0.125, 0.125], ["Al", "16d", 0.5, 0.5, 0.5], ["O", "32e", 0.2636, 0.2636, 0.2636]], "starting_structure": "a measured one from the Crystallography Open Database"}, "defect_in_r²SCAN": {"supercell_vectors_Å": [[-8.085, -4.042, 4.042], [-4.042, 4.042, 8.085], [-4.042, 8.085, -4.042]], "the_16_nearest_atoms_from_the_guest_by_charge_Å": {"+1": [["O", -1.81, -0.08, -0.07], ["O", -0.08, -1.81, -0.08], ["O", 1.81, 0.08, 0.08], ["O", -0.08, -0.08, -1.81], ["O", 0.08, 0.08, 1.81], ["O", 0.08, 1.81, 0.08], ["Al", 0.01, -2.03, -2.02], ["Al", -2.02, -2.03, 0.02], ["Al", 2.02, 2.03, -0.01], ["Al", -0.01, 2.03, 2.03], ["Al", -2.03, 0.02, -2.03], ["Al", 2.03, -0.02, 2.03], ["O", -1.88, -1.88, -1.88], ["O", 1.88, 1.88, 1.88], ["Mg", 1.02, -3.03, 1.02], ["Mg", -1.02, 3.03, -1.02]], "0, not settled": [["O", -1.76, -0.15, -0.11], ["O", 0.16, 1.78, 0.06], ["O", 0.16, 0.07, 1.85], ["O", -0.1, -0.19, -2.03], ["O", -0.14, -2.22, -0.2], ["O", 2.29, 0.16, 0.16], ["Al", 0.07, 1.98, 2.02], ["Al", -1.96, -0.08, -2.1], ["Al", 2.14, -0.04, 1.98], ["Al", -1.96, -2.16, -0.06], ["Al", 2.16, 1.96, -0.02], ["Al", 0.05, -2.1, -2.05], ["Mg", -2.97, 0.96, 0.98], ["Mg", -0.95, 2.97, -1.06], ["Mg", -0.95, -1.08, 2.99], ["O", 1.96, 1.89, 1.9]]}}}, "notes": {"on all the methods": ["Charges from +1 to −1 were calculated, in a supercell of 84 atoms whose images lie 9.9 Å apart. There, at one mean-value k-point, away from Γ, VASP relaxed 29 defect structures with PBEsol, and then, with r²SCAN, the best at each charge that the defect held. A relaxation stops, often at its first step in the second functional, once it is predicted to gain under 4 meV more in the first or 8 meV in the second (16 after its first step), and that gain is counted. One that runs out of steps may have up to 50 meV left. The size correction (after Kumagai and Oba) uses a static permittivity of 8.0. Of the structures in PBEsol, 16 began from random distortions, at charges of +1 and −1, and three of these came to no usable end. Where PBEsol left other forms near the best there, the lowest few were relaxed in r²SCAN too. Last, two in PBEsol began from the best structure of a nearby charge. That stage found no clearly lower state that is counted.", "Only the nearest neighbours are listed, so longer bonds may be left out.", "Every value leaves out spin–orbit coupling, which in r²SCAN hardly changes the host's gap.", "The host was relaxed with its symmetry kept. On a coarser k-mesh that both codes took, VASP's gap with the supercell's PAW files differs from our DFT code's in HSE06 by −0.018 eV (−0.3%), and in DD-RSH-CAM by −0.079 eV (−0.9%). The conduction-band bottom is set by our DFT code's gap, so depths below it from VASP's cells would change by as much against VASP's own.", "DD-RSH-CAM's share of exact exchange comes from the electronic permittivity in r²SCAN, and wasn't made self-consistent. Fitted to the screening in the random-phase approximation on r²SCAN's bands, its inverse range is 1.50 Å⁻¹.", "The search can still miss a lower structure. In 91 settled defects of a random sample, twelve further random starting structures at each charge that they held lowered the least energy at some Fermi level by over 0.1 eV in 11, in r²SCAN's first supercell. The median of those falls was 0.4 eV (17% of the gap), and the largest 1.9 eV. Counting unstable charges too, 27 of 424 states fell by over 0.1 eV. This record's values include no such further random structures.", "To scale any error here, 0.1 eV is 1.4% of this crystal's gap in HSE06. The tests and other runs of ours that the methods' notes cite mostly used earlier builds of the programs."], "on r²SCAN": ["Aligned by the mean electrostatic potential, HSE06's valence-band top lies 0.86 eV below r²SCAN's, and its conduction-band bottom 0.11 eV above r²SCAN's, whose gap is 6.20 eV with the supercell's settings. Unless it is said below, a deep level stays put while those edges move, so its depth changes by that edge's shift.", "With r²SCAN, VASP also relaxed the states that are stable or nearly so in a larger supercell, of 182 atoms whose images lie 12.8 Å apart, and corrected them likewise. That changed their energies by −0.04 eV at +1, −0.01 eV at 0 with the electron trapped and −0.08 eV at −1. The results include those changes, while the structures and the relaxation that follows a capture are the first cell's. Any other charge takes the change of the nearest one that was repeated without a trapped carrier. Counting from the valence-band top, the first cell alone gave (+1/0) at 6.67 eV. Not all of that is settled.", "It isn't known whether the defect can turn negative.", "At a charge of +1, it has 6 O at 1.82 Å, where Al had 6 O at 1.92 Å. At a charge of 0 the defect has the localised electron. 42% of its orbital is on one Si, with 45% in all on four O nearby. The Si's 6 bonds to O, of 1.82 Å, change by between −0.05 and +0.48 Å.", "At a charge of −1 it or the atoms near it can rearrange, but the best such structure that was found misses being stable by 0.10 eV where it comes nearest: it has 3 O at 1.85 to 1.91 Å, where Al had 6 O at 1.92 Å (of which 3 O are now 2.32 to 2.61 Å away), and one O atom has moved 0.8 Å away from the defect's site.", "The following capture's numbers are only for information, and aren't settled, since the energy of one of its two charges isn't. At a charge of 0 the defect can capture a hole from the valence-band top, which frees 6.69 eV. The atoms then move, by 2.9 amu^½ Å in mass-weighted distance, and give 2.97 eV to phonons, so the emission peaks at 3.72 eV. Of that relaxation, 0.47 eV is the correction for the cell's size, mostly for the ions' polarisation beyond it. The motion and its forces are only those within the cell. By the forces that set off that motion, the phonons' mean energy is 57 meV, and so the Huang–Rhys factor is 53. That makes the band 0.97 eV wide at half its height in the cold, and 1.08 eV at 300 K. The two states' parabolas cross 1.2 eV up, which is the classical barrier to capture without light. Any error in HSE06's gap passes into these energies.", "At a charge of 0 the electron is loosely trapped. In our tests such ones came out up to 1.1 eV deeper than in HSE06, so that charge's energy and levels aren't settled.", "These numbers aren't settled, and are only for information. With the Fermi level at the valence-band top, the formation energy came out at 2.92 eV at a charge of 0. A localised carrier's energy is from an orbital of the distorted cell without it, and moves with its band edge from r²SCAN to HSE06. Counted from the valence-band top, the runs put the level (+1/0) at 6.69 eV.", "O₂ is taken as no richer than at 1000 K and 1 bar, and all else is at 0 K. With the Fermi level less than 3.77 eV above the valence-band top its energy is below zero, so it would form until it had pushed the Fermi level back.", "HSE06 often makes so wide a gap too narrow, by a few tenths of an eV or, in the widest, by over 2 eV, so levels may lie further from one edge or both than is given, and one just inside the true gap may be missed. The edges' error also passes into the formation energies of charged states, and of those with a shallow or localised carrier.", "The chemical potentials rest on energies at 0 K in r²SCAN, by our DFT code, of the elements, the host and any competing phases, each relaxed within its symmetry and searched for lower magnetic states in small cells. Those phases were picked from lists of known and predicted crystals by earlier calculations and learned potentials' estimates, so one may have been missed. Unmeasured cells that seem to be only the host with a little of the guest weren't counted."], "on HSE06": ["Our DFT code then relaxed the perfect cell and three of the defect's structures in HSE06, on the same lattice. The perfect cell's atoms hardly moved. The valence-band top and the gap of 7.18 eV are HSE06's by our DFT code for the crystal's own cell, whose atoms were relaxed likewise, but on a k-mesh and with its symmetry kept. That hardly changed the gap.", "At each structure's end our DFT code searched for a lower electronic state, with the net spin free. The atoms were held in that search, so it can miss a state that is lower only once they have moved. For the states that count it found none more than 0.03 eV lower.", "With r²SCAN, VASP also relaxed the states that are stable or nearly so in a larger supercell, of 182 atoms whose images lie 12.8 Å apart, and corrected them likewise. That changed their energies by −0.04 eV at +1, −0.01 eV at 0 and −0.08 eV at −1. HSE06 wasn't run in that cell, and its energies at those charges are given the same changes. Any other charge takes the change of the nearest one that was repeated without a trapped carrier. Where its own electron is spread and not trapped, that state takes the change of the one without it.", "As the Fermi level rises through the gap, the defect's charge seems to go from +1 to −1. (+1/−1) isn't settled: at a charge of 0, the study in r²SCAN, with self-interaction taken out, traps its electron, and the hybrid binds it less than that study does, and by under 0.6 eV if at all, starting from a structure from that study. Whatever that state's energy, the charges +1 and −1 cross 6.93 eV above the valence-band top and 0.25 eV below the conduction-band bottom, so the donor level is at least that deep. The charge of −1 may not be stable at all, since the state at a charge of 0 may lie lower.", "Counting from the valence-band top, the study from r²SCAN's energies, in the same gap, has (+1/0) at 6.69 eV. That study's energy at a charge of 0 isn't plain r²SCAN's, whose self-interaction tends to spread a carrier. The trapped electron's energy is taken from its orbital, as calculated in the same structure without that carrier. Not all of that study's levels are settled.", "At a charge of +1, it has 6 O at 1.81 Å, where Al had 6 O at 1.92 Å. At a charge of −1, it has 3 O at 1.83 to 1.90 Å, where Al had 6 O at 1.92 Å (of which 3 O are now 2.32 to 2.61 Å away), and one O atom has moved 0.8 Å away from the defect's site.", "The defect's own relaxation in HSE06 gained 0.01 eV at +1 and 0.01 eV at −1. With self-interaction taken out, the study in r²SCAN traps an electron 0.49 eV from the conduction-band bottom, at a charge of 0. Methods can differ by half an eV or more on such a carrier, even on one structure.", "These further numbers aren't settled. A state at a charge of 0 isn't counted, since a carrier is bound less than in r²SCAN with its self-interaction taken out. If it is counted, then by HSE06's own states, at +1, 0 and −1, (+1/0) lies 0.52 eV inside the conduction band.", "No starting structure put a second electron into the first one's distortion, so a state with two may lie lower than any here, which would deepen its level or add one.", "HSE06 often makes so wide a gap too narrow, by a few tenths of an eV or, in the widest, by over 2 eV, so levels may lie further from one edge or both than is given, and one just inside the true gap may be missed."], "on DD-RSH-CAM": ["Our DFT code then relaxed the perfect cell and three of the defect's structures in DD-RSH-CAM, on the same lattice. The perfect cell's atoms moved by up to 0.01 Å, which gained 0.05 eV, and the defect's structures were given the same moves beforehand. The valence-band top and the gap of 9.24 eV are DD-RSH-CAM's by our DFT code for the crystal's own cell, whose atoms were relaxed likewise, but on a k-mesh and with its symmetry kept. That narrowed the gap by 0.02 eV. DD-RSH-CAM's share of exact exchange falls from 100% at short range to 34% at long range, which is the inverse of the crystal's electronic permittivity, and is half way between at 0.3 Å.", "At each structure's end our DFT code searched for a lower electronic state, with the net spin free. The atoms were held in that search, so it can miss a state that is lower only once they have moved. For the states that count it found none more than 0.03 eV lower.", "With r²SCAN, VASP also relaxed the states that are stable or nearly so in a larger supercell, of 182 atoms whose images lie 12.8 Å apart, and corrected them likewise. That changed their energies by −0.04 eV at +1, −0.01 eV at 0 and −0.08 eV at −1. DD-RSH-CAM wasn't run in that cell, and its energies at those charges are given the same changes. Any other charge takes the change of the nearest one that was repeated without a trapped carrier. Where its own electron is spread and not trapped, that state takes the change of the one without it.", "As the Fermi level rises through the gap, the defect's charge goes from +1 to −1. (+1/−1) lies 8.40 eV above the valence-band top and 0.83 eV below the conduction-band bottom. It takes more than one electron at once (negative U), and there the charge 0 lies 0.75 eV higher by a hydrogen-like estimate.", "Counting from the valence-band top, the study from r²SCAN's energies, in HSE06's gap of 7.2 eV, has (+1/0) at 6.69 eV. That puts (+1/0) 0.49 eV below HSE06's conduction-band bottom. That study's energy at a charge of 0 isn't plain r²SCAN's, whose self-interaction tends to spread a carrier. The trapped electron's energy is taken from its orbital, as calculated in the same structure without that carrier. Not all of that study's levels are settled.", "At a charge of +1, it has 6 O at 1.80 Å, where Al had 6 O at 1.91 Å. At a charge of −1, it has 3 O at 1.77 to 1.83 Å, where Al had 6 O at 1.91 Å (of which 3 O are now 2.44 to 2.67 Å away), and one O atom has moved 0.8 Å away from the defect's site.", "The defect's own relaxation in DD-RSH-CAM gained 0.01 eV at +1, 0.05 eV at 0 and 0.10 eV at −1. With self-interaction taken out, the study in r²SCAN traps an electron 0.49 eV from the conduction-band bottom, at a charge of 0. Methods can differ by half an eV or more on such a carrier, even on one structure.", "No starting structure put a second electron into the first one's distortion, so a state with two may lie lower than any here, which would deepen its level or add one.", "A charge of 0 came out stable in r²SCAN, and here its energy is only an estimate, so the level that skips it may be false.", "In our tests on oxides of Zn, Cd or main-group metals, DD-RSH-CAM's gap was usually wider than the measured one, in nine of them by 0.7 eV on average. So this gap may be too wide, and levels may lie nearer one edge or both than is given."]}, "run_times": ["HSE06 single point, with a search for lower states, in our DFT code (84 atoms): 163 s on 8 vCPUs (AMD EPYC).", "HSE06 relaxation, with a search for lower states, in our DFT code, 4 runs (84 atoms): 75 to 614 s each on 8 vCPUs (AMD EPYC, Intel Xeon).", "HSE06 band edges of the host in our DFT code (14 atoms): 12 s on 16 vCPUs (AMD EPYC).", "HSE06 relaxation of the host's own cell in our DFT code (14 atoms): 20 s on 8 vCPUs (AMD EPYC).", "HSE06 band edges of the host in our DFT code (14 atoms): 80 s on 8 vCPUs (Intel Xeon).", "DD-RSH-CAM single point, with a search for lower states, in our DFT code (84 atoms): 335 s on 8 vCPUs (AMD EPYC).", "DD-RSH-CAM relaxation, with a search for lower states, in our DFT code, 4 runs (84 atoms): 305 to 641 s each on 8 vCPUs (AMD EPYC).", "DD-RSH-CAM band edges of the host in our DFT code (14 atoms): 18 s on 16 vCPUs (AMD EPYC).", "DD-RSH-CAM relaxation of the host's own cell in our DFT code (14 atoms): 108 s on 8 vCPUs (Intel Xeon).", "DD-RSH-CAM band edges of the host in our DFT code (14 atoms): 52 s on 8 vCPUs (AMD EPYC).", "HSE06 single point of a reference in our DFT code, 2 runs (1 to 2 atoms): 11 s each on 8 vCPUs (AMD EPYC).", "r²SCAN single point, with a search for lower states, in our DFT code, 3 runs (84 atoms): 30 to 46 s each on 8 vCPUs (AMD EPYC).", "r²SCAN single point of a reference in our DFT code, 2 runs (1 to 2 atoms): 3 s each on 8 vCPUs (AMD EPYC)."]}